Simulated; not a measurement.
{"formula": "CuIrAsO6", "space_group": "C2/c", "property": "magnetic ordering temperature, exchange couplings and magnons", "method": {"name": "r²SCAN+U (U = 3 eV on Cu) fit to collinear orders' energies, with a classical Monte Carlo", "program": "The DFT code and UppASD 6.0.2", "known_error": "Our tests had too few crystals with such spins to give its error."}, "notes": ["These values belong to the calculated collinear order, which may well not be the real one, and another order would have others.", "The couplings are from the energies of collinear orders, with the relaxed crystal held. 22 runs were made, in cells of up to 72 atoms. The k-meshes have 36 to 54 points.", "Without a U, this fit gave KCuF₃ five times its measured temperature, so with spins on Cu its temperatures may be far too high.", "The Curie–Weiss temperature is much rougher than an ordering temperature, and can have the wrong sign where couplings compete.", "A coupling's neighbours are the number of such pairs that an atom of its first site has, on average.", "With a U the couplings and magnons may still be too strong. Classical spins order too low, which can hide that in the temperature.", "The values leave out spin–orbit coupling.", "The remaining notes are on the crystal's structure and ground state.", "The magnetic orders were compared without spin–orbit coupling, which is strong on Ir, and can change which is lowest.", "r²SCAN+U can choose the wrong magnetic order, or give one to a crystal that really has none.", "Where Cu is beyond divalent, the gap and the moments can be false: r²SCAN with a U gave both to LaCuO₃, whose films are paramagnetic metals (Wang et al., arXiv:2504.07369, 2025).", "With a U, an order of the d orbitals can distort a crystal far more than it really does."], "caution": "Some of these results are doubtful; see the notes after them.", "values": {"neel_temperature_K": null, "mean_field_temperature_K": null, "curie_weiss_temperature_K": -47, "model_keeps_the_order": null, "magnon_bandwidth_meV": null, "mean_spins_with_what_they_induce_μB": {"Cu": 1.6, "Ir": 1.4}, "chief_couplings": [{"pair": "Cu–Ir", "distance_Å": 3.55, "neighbours": 1, "spins": "opposed", "J_meV": -2.9}, {"pair": "Cu–Ir", "distance_Å": 3.55, "neighbours": 1, "spins": "parallel", "J_meV": -2.4}, {"pair": "Cu–Ir", "distance_Å": 3.62, "neighbours": 1, "spins": "opposed", "J_meV": -4.0}, {"pair": "Cu–Ir", "distance_Å": 3.62, "neighbours": 1, "spins": "opposed", "J_meV": -2.7}, {"pair": "Cu–Ir", "distance_Å": 3.71, "neighbours": 1, "spins": "parallel", "J_meV": 4.5}, {"pair": "Cu–Ir", "distance_Å": 3.71, "neighbours": 1, "spins": "parallel", "J_meV": 4.2}, {"pair": "Ir–Ir", "distance_Å": 4.85, "neighbours": 2, "spins": "opposed", "J_meV": -15.4}, {"pair": "Ir–Ir", "distance_Å": 5.05, "neighbours": 2, "spins": "opposed", "J_meV": 4.4}, {"pair": "Ir–Ir", "distance_Å": 5.05, "neighbours": 2, "spins": "parallel", "J_meV": 4.2}, {"pair": "Cu–Cu", "distance_Å": 5.05, "neighbours": 1, "spins": "parallel", "J_meV": -5.1}]}, "structure": {"cell": {"a": 4.849, "b": 8.859, "c": 8.796, "beta": 91.68}, "sites": [["Cu", "4a", 0, 0, 0], ["Ir", "4e", 0, 0.3139, 0.25], ["As", "4e", 0, 0.6387, 0.25], ["O", "8f", 0.15, 0.486, 0.3668], ["O", "8f", 0.1732, 0.2088, 0.8613], ["O", "8f", 0.1922, 0.1493, 0.3672]], "relaxed_in": "r²SCAN+U (U = 3 eV on Cu)", "starting_structure": "a calculated one from the Alexandria database"}, "ground_state": {"method": "r²SCAN+U", "program": "dft", "energy_above_hull_meV_per_atom": 73, "magnetic_order": "antiferromagnetic"}, "notes_on_the_results": {"notes": ["They are fitted to E = −Σ J e·e over pairs of unit vectors, so a positive J favours parallel spins. There are 16 couplings, out to 5.1 Å, which take in those of longer bonds. Of the couplings, 6 are too small to tell from none, and taken as none. The fit misses the energies by 1.5 meV per spin, where those energies span 32 meV per spin. So large a misfit could hide weak couplings that matter, so the results are rough.", "All of one atom's couplings add up to: Cu +10.9, Ir +46.5 meV. In such a sum each counts as positive where it favours this order. In the model, parallel spins lie 21 meV per spin above this order, with the structure held.", "Cooled in UppASD, the model ends in a spiral or canted state, 2.5 meV per spin below this order. That gain is 15.0% of the cooled state's energy. In that state the Ir–Ir pairs at 5.05 Å that are opposed in this order have a mean cosine of +0.26, and the Ir–Ir pairs at 5.05 Å that are parallel in this order have a mean cosine of −0.26. The gain is under twice what the fit misses its own energies by, so it doesn't show which state is really lower.", "In a classical Monte Carlo (UppASD) the cooled state orders at 80 K, against 154 K in mean field. Since that state isn't the collinear order that was calculated, neither of its temperatures is given as a value.", "With the same couplings, quantum spins that all had one S would have mean-field and Curie–Weiss temperatures (S + 1)/S times as large as these classical ones. But the model's moments differ in size, and if the real spins do too, no such factor holds.", "The remaining notes are on the crystal's structure and ground state.", "The crystal's relaxation began in space group P-31c with 18 atoms in the primitive cell, and didn't keep that symmetry.", "The ground state's band edges weren't searched for again with spin–orbit coupling, so its gap with that may be too wide.", "The crystal has moments on Ir, which has no U, and in our tests on such compounds the gap in r²SCAN+U was typically a third of HSE06's."]}, "run_times": {"this_property": ["r²SCAN+U single point, 22 runs (spin-polarised): from 24 s (36 atoms, 54 k-points) to 1.7 min (72 atoms, 36 k-points) on 16 vCPUs (AMD EPYC), summing to 21 min.", "UppASD, classical Heisenberg Monte Carlo temperature scan with the model's ground state (8 spins and 38 couplings per cell, supercells of some thousands of spins): 37 s on 16 vCPUs (AMD EPYC).", "Together these used 5.6 vCPU-hours."]}}